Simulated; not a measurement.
{"formula": "NaSb", "space_group": "P2_1/c", "property": "Seebeck coefficient against doping and temperature", "of": {"carriers": "electrons"}, "method": {"name": "Boltzmann equation at a constant relaxation time, on r²SCAN's bands with spin–orbit coupling and without rVV10", "program": "Our DFT code and BoltzTraP2 26.3.1", "known_error": "In our tests on 18 doped crystals with gaps under 1 eV in r²SCAN, it missed 76 measured coefficients by 24 μV/K in the median, and nine in ten by under 100. Our checks add no k-points between the lines that a note describes, so a value can occasionally be off by several times what they show, above all where many bands cross near an edge, as in a supercell."}, "notes": ["Each mass is that of one parabolic band with as many electrons and the same conductivity or Seebeck coefficient. Those are of the electrons alone, and count the undoped crystal's own among them.", "The values without an axis are for grains of all orientations side by side. In so low a symmetry the axes are the conductivity's principal ones, which are found anew at each doping and temperature.", "While one sign of carrier conducts, the coefficient depends on how the relaxation time changes with energy, and not on its length. The second set of values has scattering in proportion to the density of states, which in doped crystals missed measurements by more, nearly always falling short, and sometimes had the wrong sign.", "Doping only moves the Fermi level in the static crystal's bands, which is crude at 10²¹ per cm³. Phonon drag and polarons are left out, and whether the crystal can be so doped or so heated isn't calculated.", "The remaining notes are on the crystal's structure and ground state.", "Without spin–orbit coupling, a narrow gap in r²SCAN+rVV10 of a compound of Sb, Te, Hg or Tl can be too wide as well as too narrow."], "caution": "Some of these results are doubtful; see the notes after them.", "values": {"net_doping_per_cm3": [1e+18, 1e+19, 1e+20, 1e+21], "seebeck_coefficient_microvolt_per_K": {"300 K": [-422, -233, -96, -37], "600 K": [-536, -351, -180, -75], "900 K": [-242, -394, -246, -111]}, "seebeck_coefficient_with_scattering_by_density_of_states_microvolt_per_K": {"300 K": [-355, -166, -27, 6], "600 K": [-452, -259, -84, -3], "900 K": [-356, -316, -141, -25]}, "seebeck_coefficient_by_axis_microvolt_per_K": {"best conducting": {"300 K": [-420, -230, -90, -43], "600 K": [-534, -343, -171, -83], "900 K": [-300, -401, -266, -119]}, "second": {"300 K": [-431, -243, -110, -38], "600 K": [-556, -372, -200, -64], "900 K": [-313, -421, -233, -93]}, "third": {"300 K": [-417, -227, -86, -18], "600 K": [-510, -335, -163, -78], "900 K": [-86, -340, -234, -123]}}, "conductivity_over_relaxation_time_1e18_per_ohm_m_s": {"300 K": [0.072, 0.69, 5.4, 26], "600 K": [0.053, 0.51, 4.4, 24], "900 K": [0.16, 0.41, 3.5, 23]}, "conductivity_over_relaxation_time_by_axis_1e18_per_ohm_m_s": {"best conducting": {"300 K": [0.094, 0.9, 6.8, 36], "600 K": [0.066, 0.64, 5.3, 33], "900 K": [0.17, 0.48, 4.1, 31]}, "second": {"300 K": [0.066, 0.64, 5.5, 30], "600 K": [0.054, 0.53, 4.8, 27], "900 K": [0.16, 0.47, 4.1, 24]}, "third": {"300 K": [0.056, 0.54, 3.9, 12], "600 K": [0.038, 0.36, 3.0, 13], "900 K": [0.14, 0.28, 2.2, 13]}}, "undoped_seebeck_coefficient_microvolt_per_K": {"600 K": -239, "900 K": -166}, "undoped_seebeck_coefficient_with_scattering_by_density_of_states_microvolt_per_K": {"600 K": -523, "900 K": -342}, "undoped_seebeck_coefficient_by_axis_microvolt_per_K": {"best conducting": {"600 K": -204, "900 K": -231}, "second": {"600 K": -264, "900 K": -76}, "third": {"600 K": -251, "900 K": -193}}, "undoped_conductivity_over_relaxation_time_1e18_per_ohm_m_s": {"600 K": 0.0087, "900 K": 0.14}, "undoped_conductivity_over_relaxation_time_by_axis_1e18_per_ohm_m_s": {"best conducting": {"600 K": 0.0091, "900 K": 0.16}, "second": {"600 K": 0.0089, "900 K": 0.15}, "third": {"600 K": 0.008, "900 K": 0.13}}, "undoped_carriers_of_each_sign_per_cm3": {"600 K": 1.1e+17, "900 K": 2.6e+18}, "fermi_level_above_the_conduction_band_bottom_eV": {"300 K": [-0.06, 0.0, 0.11, 0.29], "600 K": [-0.19, -0.07, 0.07, 0.28], "900 K": [-0.28, -0.18, 0.0, 0.25]}, "conductivity_mass_in_electron_masses": {"300 K": [0.39, 0.41, 0.52, 1.1], "600 K": [0.54, 0.55, 0.64, 1.2], "900 K": [0.74, 0.75, 0.81, 1.2]}, "seebeck_mass_in_electron_masses": {"300 K": [0.58, 0.59, 0.74, 1.2], "600 K": [0.75, 0.76, 0.87, 1.3], "900 K": [0.95, 0.96, 1.0, 1.4]}, "highest_power_factor_over_relaxation_time_1e10_W_per_m_K2_s": {"300 K": 5.0, "600 K": 16, "900 K": 28}, "doping_at_that_power_factor_per_cm3": {"300 K": 1e+20, "600 K": 3e+20, "900 K": 6e+20}, "seebeck_coefficient_at_that_power_factor_microvolt_per_K": {"300 K": -90, "600 K": -121, "900 K": -134}, "with_a_coefficient_of_at_least_100_microvolt_per_K": {"highest_power_factor_over_relaxation_time_1e10_W_per_m_K2_s": {"300 K": 5.0}, "doping_at_that_power_factor_per_cm3": {"300 K": 9e+19}, "seebeck_coefficient_at_that_power_factor_microvolt_per_K": {"300 K": -100}}, "gap_of_these_bands_eV": 0.7}, "structure": {"cell": {"a": 6.731, "b": 6.299, "c": 12.37, "beta": 117.12}, "sites": [["Na", "4e", 0.23, 0.0999, 0.3263], ["Na", "4e", 0.233, 0.6625, 0.5404], ["Sb", "4e", 0.2911, 0.1617, 0.6036], ["Sb", "4e", 0.3049, 0.598, 0.2966]], "relaxed_in": "r²SCAN+rVV10", "starting_structure": "a measured one from the Crystallography Open Database"}, "ground_state": {"method": "r²SCAN+rVV10", "program": "our DFT code", "energy_above_hull_meV_per_atom": 0, "magnetic_order": "none"}, "notes_on_the_results": {"notes": ["The undoped crystal's own electrons and holes change the coefficient by 10 μV/K or more up to 10¹⁸ per cm³ at 600 K and up to 10¹⁹ at 900 K, and the second set's often at heavier doping and lower temperature too. Those values hang on the gap, and on giving electrons and holes the same relaxation time. r²SCAN usually makes a gap too narrow. HSE06 gives these bands a gap of 0.89 eV.", "The bands have a gap of 0.70 eV, against a gap of 0.71 eV without spin–orbit coupling.", "Within 0.3 eV of their bottom, the conduction bands have minima at a point near k = (0.27, 0, −0.04) (2 valleys) and at a point near k = (0.5, 0.4, 0) (2 valleys, 0.23 eV higher). Here k is in the reciprocal axes of the conventional cell. Valleys with a barrier of under 15 meV between them count as one. Where two bands cross, the interpolation can make the crossing look like a valley.", "The sums count the calculated bands' states within 1.2 eV of the band edges, with BoltzTraP2's limit on the Fermi function's argument (fd._FD_XMAX) set to 60. For the second set, our script finds the mean squared velocity at each energy in bins of 0.005 meV, on up to eight randomly shifted k-meshes.", "BoltzTraP2 interpolated the bands from 868 k-points that symmetry leaves distinct, and misses further points near the edges by about 2 meV. The crystal's lattice planes lie up to 11.0 Å apart, so each k-point near a band edge was put on a line of 12 across the zone, at right angles to those planes. As a check, the sums were repeated with lines of half as many, and with a Fourier series that is smoother from one line to the next, each time with other random shifts. That changes the given tables of Seebeck coefficients and conductivities by 4% or less, with a coefficient's size taken as at least 86 μV/K and at most 500.", "The undoped values hang on the gap, and the coefficient above all on the assumption that electrons and holes have the same relaxation time. At 300 K so few carriers cross the gap that they aren't given.", "The highest power factor is sought among the dopings of 10¹⁷ to 10²¹ per cm³ that give the coefficient the carriers' own sign, and leave the Fermi level within 0.5 eV of the gap. At 300 K its coefficient is under 100 μV/K in size, so the carriers' own conduction of heat would leave a poor thermoelectric.", "The remaining notes are on the crystal's structure and ground state.", "Only estimates put some other structures of this formula higher, so one may still be lower. They rest partly on a stored DFT result in ABINIT's r²SCAN, shifted by a fit to the scale of our DFT code's r²SCAN+rVV10, and partly on a structure that a learned potential relaxed, and DFT didn't."]}, "run_times": {"this_property": ["Our DFT code, r²SCAN single point, 2 runs (16 atoms): 22 s (24 k-points) and 28 s (90 k-points) on 4 vCPUs.", "Our DFT code, r²SCAN single point with band energies, 4 runs (16 atoms, 48 k-points): from 12 s (bands at 10 k-points) to 1.9 min (bands at 65 k-points) on 4 vCPUs, summing to 4.3 min.", "Our DFT code, r²SCAN+SOC single point with band energies, 4 runs (16 atoms, 48 k-points): from 40 s (bands at 12 k-points) to 4.4 min (bands at 200 k-points) on 16 vCPUs (Intel Xeon), summing to 9.4 min.", "Our DFT code, r²SCAN+SOC single point with band energies, 3 runs (16 atoms, 48 k-points): from 2.2 min (bands at 162 k-points) to 5.4 min (bands at 163 k-points) on 16 vCPUs (Intel Xeon), summing to 10 min.", "BoltzTraP2, band interpolation and Boltzmann transport, 3 runs (16 atoms, 13 bands): from 24 s to 45 s (both of those: 868 irreducible k-points) on 4 vCPUs (AMD EPYC), summing to 1.8 min.", "BoltzTraP2, band interpolation and search for valleys (16 atoms, 13 bands, 387 irreducible k-points): 7 s on 4 vCPUs (Intel Xeon).", "Together these used 5.7 vCPU-hours."]}}